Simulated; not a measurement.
{"formula": "Ag2Te2O5", "space_group": "Ima2", "property": "band gap", "method": {"name": "HSE06, without phonons or spin–orbit coupling, but for the values that name the coupling", "program": "dft", "known_error": "In our tests on 80 compounds of Cu or Ag, HSE06 missed the measured gap by 0.35 eV on average, and was usually too narrow."}, "notes": ["HSE06's band edges were sought on its k-mesh, at points where the ground state's bands lie at or near their edges, and where its own levels pointed to a narrower gap. So a place that symmetry doesn't fix is usually taken from those bands, and is only rough.", "The change that spin–orbit coupling makes to the gap is from HSE06 made self-consistent with it.", "Coordinates of k are in the reciprocal axes of the conventional cell."], "caution": "The crystal's structure or ground state is in some doubt; see the notes after the results.", "values": {"band_gap_eV": 3.11, "gap_type": "indirect", "valence_top_at": "near k = (0, 0.33, 0)", "conduction_bottom_at": "near k = (1, 0, 0.08)", "least_direct_gap_eV": 3.39, "least_direct_gap_at": "near k = (0, 0.27, 0)", "band_gap_with_spin_orbit_eV": 3.08, "least_direct_gap_with_spin_orbit_eV": 3.33}, "structure": {"cell": {"a": 12.891, "b": 6.433, "c": 6.397}, "sites": [["Ag", "8c", 0.133, 0.0302, 0], ["Te", "4a", 0, 0, 0.423], ["Te", "4b", 0.25, 0.5212, 0.0549], ["O", "4b", 0.25, 0.1714, 0.3412], ["O", "8c", 0.0674, 0.1677, 0.6191], ["O", "8c", 0.1407, 0.6921, 0.9316]], "relaxed_in": "r²SCAN+rVV10", "starting_structure": "a calculated one from the Alexandria database"}, "ground_state": {"method": "r²SCAN+rVV10", "program": "dft", "energy_above_hull_meV_per_atom": 70, "band_gap_eV": 2.17, "band_gap_with_spin_orbit_eV": 2.14, "magnetic_order": "none"}, "notes_on_the_results": {"notes": ["The remaining notes are on the crystal's structure and ground state.", "The crystal's relaxation moved far from the starting structure."]}, "run_times": {"this_property": ["HSE06 single point with band energies, 2 runs (18 atoms): 21 s (16 k-points, bands at 3 k-points) and 38 s (32 k-points, bands at 7 k-points) on 16 vCPUs (AMD EPYC).", "HSE06+SOC single point with band energies (18 atoms, 16 k-points, bands at 3 k-points): 1.7 min on 32 vCPUs (AMD EPYC).", "Together these used 71 vCPU-minutes."]}}